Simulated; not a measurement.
{"title": "the first reaction of Cl₂ near the Si–Ge back bond of (*Ge)SiCl₃, on Si(100)-(2×1), with one Cl on each dimer atom (after 2 Cl₂)", "sort": "an etchant's first reaction at a bond", "process": "chemical etching, by neutral molecules or atoms in a vacuum, with no ions, light or solvent", "equation": "the surface + Cl₂(g) → Cl (near the surface, with no covalent bond to it) + Cl (on a further Si43), with none of the surface's bonds parted", "notation": "A star marks an atom that is bound to the rest of the solid, a dot a dangling bond, and (g) one molecule or atom in the gas.", "surface": "Si(100)-(2×1), with one Cl on each dimer atom. Ge took the place of three of the Si atoms that bind the reacting atom to the solid. The surface had already been through (*Ge)₂(*GeCl)SiCl + Cl₂(g) → (*Ge)₂SiCl₂ + *GeCl₂. Then came (*Ge)₂SiCl₂ + Cl₂(g) → (*Ge)SiCl₃ + *GeCl. Each earlier step gave the lowest such product that a search found, whatever its barrier.", "molecules": ["Cl₂, chlorine"], "method": {"slab": "The slab was cut from the bulk crystal, with 7 atomic layers and an H-capped back. The lowest 2 layers and their H are held. For this record DFT relaxed all but the 32 held atoms of the slab's 84 (Ge₃Si₅₃H₁₆Cl₁₂), in a periodic cell of 10.87 by 10.87 Å at 90° (1.18 nm²) that is 30 Å high.", "dft": "Plane-wave PAW DFT, with a cutoff of 510 eV (around which the plane waves fade out), a 2×2 mesh of k-points shifted from Γ by 0.5 and 0.5 of a step, Gaussian smearing of 0.01 eV and a dipole correction. Each gas is one molecule in a box, at the same cutoff. Structures were converged on r²SCAN+rVV10's own forces, to 0.03 eV/Å unless a doubt says otherwise, by our optimiser, in which a learned potential only chooses the next point. Each energy is then a single point with a search for lower electronic states, magnetic ones included. The values in HSE06-D3(BJ), rev-vdW-DF2 and RPBE are such single points on r²SCAN+rVV10's structures, and not those methods' own minima or saddles. RPBE has no dispersion term, so can put a state that dispersion binds, as it does a large adsorbed molecule, far too high. The values on a finer k-mesh are single points on the same structures.", "search": "Paths were searched with the potential PET-MAD (PET-MAD-S 1.6, learned from r²SCAN without spin), with D3(BJ) added. From 3 choices of reacting atoms it relaxed 96 poses with the bonds half made, tried to climb from 17 of them to saddles, and drove the bonds from 26 other starts, and found 4 paths, repeats included. The choices were of these sorts: end on; side on. 2 of the lowest paths were then tried in DFT. The record gives one that runs downhill from the gas if there is one, and otherwise the lowest, preferring those without side reactions. Each saddle has a negative curvature in DFT, and was followed down on both sides. A lower path, or another reaction altogether, may exist. Any barrier between the gas and the path's start wasn't searched for in DFT. Beside those counts, a second search from 40 new starts, with another learned potential, offered DFT no further path. Paths that begin after some other reaction were refused. That was so for 19 of the first search's tries, so another reaction may come first.", "zero_point_terms": "They are harmonic, from the vibrations of 8 atoms at and around the reacting bonds, with all the others held.", "warnings": "The optimiser's points go through the program's interface for dynamics, which can warn of a trajectory's energy whenever the search jumps to an unrelated structure. A real change of electronic state at a given structure shows against its single point, and is then listed as a doubt."}, "known_errors": ["Where 17 saddles from the same search were set against experiments, mostly for small molecules on silicon and metals, r²SCAN+rVV10's energy from the gas was off by 0.38 eV on average (70% of their mean size), and too low in 16. Against seven measured activation energies of eliminations from silanes, halodisilanes and germanes in the gas, r²SCAN+rVV10 with zero-point terms was off by 0.18 eV on average (8%), and missed our mark on the changes between like reactions (0.28 eV off, or about 100% of their mean size). On those molecules ωB97M-V (7%) and CCSD(T) (5%) met our marks. The highest step of one atom's removal didn't predict the measured activation energies of eight whole etches of Si and SiO₂, and missed our mark. Three of those, all by halogens or their atoms, had a stage for which no path to a stable product was found, and the other five were off by 0.8 eV on average (about 80%).", "In a random 44 steps with a whole barrier, a harder search from another seed moved that by a mean 0.04 eV (3%), and lowered no highest saddle by over 0.05 eV, but in two it found only a barrier 0.3 or 0.5 eV (5 or 48%) higher. Of eight with a partial or stray path, it lowered one by 1.05 eV (75% of those barriers' mean). Of 11 with no barrier, it gave a saddle in one. ", "Energies are electronic ones, extrapolated to no smearing, with no zero-point, thermal or entropy terms and no spin–orbit coupling. They hold for this slab and coverage, and the slab's size wasn't varied for this case.", "A surface that earlier steps prepared may not be in its lowest form. ", "Only this bond was searched, so the etchant may react more easily at another. "], "doubts": ["Some of these results are doubtful; see the notes after them."], "reacting_bonds": {"mechanism_searched": "A search for the cleavage of just this bond found no path from the whole etchant and surface. So this one asked only for one Cl–Cl bond's parting beside it, and the equation tells what followed.", "how_the_search_began": "end on", "bonds_to_break": ["Cl85–Cl86"], "pairs_that_the_search_drew_together": ["Ge41–Cl85"]}, "outcome": "One saddle was found on the path. The path's end is barely a minimum, and would hardly last.", "values": [{"quantity": "barrier", "definition": "The energy of the saddle less that of the adsorbed complex. The path itself starts 0.70 eV above the latter, and no barrier between those two was calculated.", "eV": {"r²SCAN+rVV10": 1.24, "HSE06-D3(BJ)": 1.58, "rev-vdW-DF2": 1.15, "RPBE": 1.93, "r²SCAN+rVV10 on a finer k-mesh": 1.24}, "agreement": "The slab's 3 methods with dispersion span 0.43 eV, or 35% of r²SCAN+rVV10's value.", "zero_point_term_to_add_eV": {"r²SCAN+rVV10": -0.02}}, {"quantity": "saddle's energy from the gas", "definition": "The energy of the saddle less that of the reactants apart. It's negative where the saddle lies below the gas's level.", "eV": {"r²SCAN+rVV10": 1.04, "HSE06-D3(BJ)": 1.36, "rev-vdW-DF2": 0.96, "RPBE": 2.04, "r²SCAN+rVV10 on a finer k-mesh": 1.04}, "agreement": "The slab's 3 methods with dispersion agree on the sign, and span 0.40 eV, or 38% of r²SCAN+rVV10's value. RPBE, without dispersion, has the same sign as r²SCAN+rVV10.", "zero_point_term_to_add_eV": {"r²SCAN+rVV10": -0.01}}, {"quantity": "reverse barrier", "definition": "The energy of the saddle less that of the path's end.", "eV": {"r²SCAN+rVV10": 0.02, "HSE06-D3(BJ)": 0.07, "rev-vdW-DF2": -0.03, "RPBE": 0.04, "r²SCAN+rVV10 on a finer k-mesh": 0.02}, "agreement": "The slab's 3 methods with dispersion lie on both sides of zero, and span 0.10 eV.", "zero_point_term_to_add_eV": {"r²SCAN+rVV10": -0.01}}, {"quantity": "largest rise", "definition": "Each method's own largest rise from one state to a later one, between the reactants and the products, among the states that it calculated. In r²SCAN+rVV10 it's from the adsorbed complex to the saddle.", "eV": {"r²SCAN+rVV10": 1.24, "HSE06-D3(BJ)": 1.58, "rev-vdW-DF2": 1.17, "RPBE": 2.04, "r²SCAN+rVV10 on a finer k-mesh": 1.24}, "agreement": "The slab's 3 methods with dispersion span 0.41 eV, or 33% of r²SCAN+rVV10's value.", "zero_point_term_to_add_eV": {"r²SCAN+rVV10": -0.02}}, {"quantity": "adsorption energy", "definition": "The energy of the adsorbed complex less that of the reactants apart. It's negative where the gas binds, before it reacts. Only places near the reacting sites were searched.", "eV": {"r²SCAN+rVV10": -0.2, "HSE06-D3(BJ)": -0.22, "rev-vdW-DF2": -0.19, "RPBE": 0.11, "r²SCAN+rVV10 on a finer k-mesh": -0.2}, "agreement": "The slab's 3 methods with dispersion agree on the sign, and span 0.03 eV, or 15% of r²SCAN+rVV10's value. RPBE, without dispersion, has the opposite sign to r²SCAN+rVV10.", "zero_point_term_to_add_eV": {"r²SCAN+rVV10": 0.01}}, {"quantity": "reaction energy", "definition": "The energy of the path's end less that of the reactants apart. It's negative where the step releases energy. The product is the minimum in which this path ends, and may not be the lowest.", "eV": {"r²SCAN+rVV10": 1.02, "HSE06-D3(BJ)": 1.29, "rev-vdW-DF2": 0.99, "RPBE": 2.0, "r²SCAN+rVV10 on a finer k-mesh": 1.02}, "agreement": "The slab's 3 methods with dispersion agree on the sign, and span 0.30 eV, or 29% of r²SCAN+rVV10's value. RPBE, without dispersion, has the same sign as r²SCAN+rVV10.", "zero_point_term_to_add_eV": {"r²SCAN+rVV10": 0.0}}], "rate_constants": {"about": "log₁₀ of rates in s⁻¹ over one saddle at one site, by harmonic transition-state theory. Each takes its method's energies, and r²SCAN+rVV10's quantum vibrations of the atoms that the zero-point terms cover, with those under 50 cm⁻¹ raised to that. The spread is that of the methods with dispersion. It isn't the whole error, since tunnelling, other paths, anharmonic motion and the other atoms' entropy are left out. None is given where a barrier is too low for the theory, or from a molecule that the method binds by under 3kT. They haven't been checked against measurements, and aren't rates of growth or etching.", "tables": [{"of": "From the gas over the saddle. It's for a free site and an ideal gas at 1 Torr, and holds while adsorbed molecules mostly desorb again. None is given where they would mostly fill the site.", "rates": [{"celsius": 25, "log10_per_second": {"r²SCAN+rVV10": -15.3, "HSE06-D3(BJ)": -20.8, "rev-vdW-DF2": -14.0, "RPBE": -32.3}, "spread_in_decades": 6.8}, {"celsius": 250, "log10_per_second": {"r²SCAN+rVV10": -7.5, "HSE06-D3(BJ)": -10.6, "rev-vdW-DF2": -6.8, "RPBE": -17.2}, "spread_in_decades": 3.8}, {"celsius": 600, "log10_per_second": {"r²SCAN+rVV10": -3.2, "HSE06-D3(BJ)": -5.1, "rev-vdW-DF2": -2.8, "RPBE": -9.0}, "spread_in_decades": 2.3}]}, {"of": "From the adsorbed complex over the saddle. The molecule can desorb instead, so this doesn't rank gases by how readily they react.", "rates": [{"celsius": 25, "log10_per_second": {"r²SCAN+rVV10": -8.9, "HSE06-D3(BJ)": -14.7, "rev-vdW-DF2": -7.3, "RPBE": null}, "spread_in_decades": 7.4}, {"celsius": 250, "log10_per_second": {"r²SCAN+rVV10": 0.0, "HSE06-D3(BJ)": -3.3, "rev-vdW-DF2": 0.9, "RPBE": null}, "spread_in_decades": 4.2}]}, {"of": "Backwards from the path's end over the saddle.", "rates": [{"celsius": 25, "log10_per_second": {"r²SCAN+rVV10": null, "HSE06-D3(BJ)": 11.1, "rev-vdW-DF2": null, "RPBE": 11.6}}, {"celsius": 250, "log10_per_second": {"r²SCAN+rVV10": null, "HSE06-D3(BJ)": 11.6, "rev-vdW-DF2": null, "RPBE": 11.9}}, {"celsius": 600, "log10_per_second": {"r²SCAN+rVV10": null, "HSE06-D3(BJ)": 11.9, "rev-vdW-DF2": null, "RPBE": 12.0}}]}]}, "notes": ["HSE06-D3(BJ)'s values are less sure, since the program warned of the path's end (dispersion reference change)."], "states": {"about": "All of these are r²SCAN+rVV10's, unless a key names another method. An atom's number is its place in the cell, and a bonded neighbour is any atom within about 1.3 times the sum of the covalent radii, which at a saddle can be a mere contact. Energies count from the surface before the step, with any arriving gas far away. An imaginary wavenumber is from DFT's curvature along a direction that the optimiser's model gave, so its size is a lower limit. Bader's charges are left out where their basins were doubtful, and on a slab with covalent bonds between like atoms, where their signs can mislead. Löwdin's are on another scale, and are too positive by the electrons that their orbitals miss, as their mean shows. Atoms' moments are Hirshfeld's. A slab's gap and edges are those of the whole thin slab at its k-points, surface states and underside included, so they aren't the material's own. Those points omit Γ, so they can overstate even the slab's gap, and serve only to compare states. Where a molecule has no bound empty level, its LUMO is a state of its box. The dipole is the whole cell's, and is positive where its positive end is on top.", "in_order": [{"state": "the surface before the step", "is": "a minimum", "bonded_neighbours_Å": {"Ge41": "Si50 2.42, Si37 2.45, Si34 2.48, Si49 2.54"}, "loewdin_charges_e": {"Ge41": -0.09, "mean of all atoms": 0.04}, "gap_eV": {"r²SCAN+rVV10": 1.59, "HSE06-D3(BJ)": 2.04}, "band_edges_from_the_vacuum_eV": {"r²SCAN+rVV10": {"highest_filled": -6.45, "lowest_empty": -4.86}, "HSE06-D3(BJ)": {"highest_filled": -6.77, "lowest_empty": -4.73}}, "dipole_e_Å": -0.83}, {"state": "the arriving gas", "is": "a molecule of Cl₂", "lengths_Å": {"Cl85–Cl86": 1.99}, "bonded_neighbours_Å": {"Cl85": "Cl86 1.99", "Cl86": "Cl85 1.99"}, "loewdin_charges_e": {"Cl85": 0.05, "Cl86": 0.05, "mean of all atoms": 0.05}, "homo_lumo_gap_eV": {"r²SCAN+rVV10": 3.47, "HSE06-D3(BJ)": 4.75}}, {"state": "the adsorbed complex", "is": "a minimum off the path, the lowest that was found with the gas whole, which may lie at another site", "energy_eV": -0.2, "lengths_Å": {"Cl85–Cl86": 1.99, "Cl86–Cl74": 3.5, "Cl86–Cl76": 3.58}, "bonded_neighbours_Å": {"Cl74": "Si50 2.06", "Cl76": "Ge52 2.14", "Cl85": "Cl86 1.99", "Cl86": "Cl85 1.99"}, "loewdin_charges_e": {"Cl74": -0.18, "Cl76": -0.2, "Cl85": 0.05, "Cl86": 0.05, "mean of all atoms": 0.04}, "gap_eV": {"r²SCAN+rVV10": 1.59, "HSE06-D3(BJ)": 2.05}, "dipole_e_Å": -0.83}, {"state": "the path's start", "is": "a minimum", "energy_eV": 0.5, "lengths_Å": {"Cl85–Cl86": 1.99, "Ge41–Cl85": 4.72}}, {"state": "the saddle", "is": "a saddle", "energy_eV": 1.04, "lengths_Å": {"Cl85–Cl86": 2.55, "Ge41–Cl85": 4.38}, "imaginary_wavenumber_per_cm": 137, "bonded_neighbours_Å": {"Ge41": "Si50 2.42, Si37 2.49, Si34 2.51, Si49 2.59", "Cl85": "Si43 2.35", "Cl86": "none"}, "loewdin_charges_e": {"Ge41": -0.08, "Cl85": -0.13, "Cl86": -0.21, "mean of all atoms": 0.04}, "moments_muB": {"cell": 0.0, "Cl86": 0.57, "Si36": -0.11}, "gap_eV": {"r²SCAN+rVV10": 0.23, "HSE06-D3(BJ)": 0.53}, "dipole_e_Å": -1.09, "other_bonds_since_the_reactants": "Si43–Cl85 formed"}, {"state": "the path's end", "is": "a minimum", "energy_eV": 1.02, "lengths_Å": {"Cl85–Cl86": 2.85, "Ge41–Cl85": 4.2}, "bonded_neighbours_Å": {"Ge41": "Si50 2.42, Si37 2.49, Si34 2.52, Si49 2.59", "Cl85": "Si43 2.23", "Cl86": "none"}, "loewdin_charges_e": {"Ge41": -0.07, "Cl85": -0.17, "Cl86": -0.19, "mean of all atoms": 0.04}, "moments_muB": {"cell": 0.0, "Cl86": 0.74, "Si36": -0.18}, "gap_eV": {"r²SCAN+rVV10": 0.24, "HSE06-D3(BJ)": 0.55}, "dipole_e_Å": -1.09, "other_bonds_since_the_reactants": "Si43–Cl85 formed"}]}, "structures": {"about": "Positions in Å of the reacting groups and the atoms that hold them, with the vacuum along +z. The minima and saddles are r²SCAN+rVV10's. The slab is periodic in its plane, so two bonded atoms may be printed a cell apart.", "the path's start": "Si34 2.78 8.09 12.64; Si37 5.38 5.50 12.40; Ge41 4.23 6.75 14.21; Si43 4.02 12.11 13.79; Si49 3.54 6.15 16.61; Si50 6.32 7.67 15.05; Cl85 5.11 10.81 16.45; Cl86 5.25 10.80 18.44", "the saddle": "Si34 2.78 8.09 12.65; Si37 5.36 5.52 12.40; Ge41 4.21 6.75 14.23; Si43 4.11 12.01 13.96; Si49 3.54 6.15 16.65; Si50 6.28 7.71 15.04; Cl85 4.78 10.78 15.85; Cl86 5.10 10.92 18.38", "the path's end": "Si34 2.78 8.10 12.65; Si37 5.36 5.51 12.42; Ge41 4.20 6.76 14.24; Si43 4.15 11.93 14.05; Si49 3.53 6.16 16.67; Si50 6.29 7.70 15.04; Cl85 4.85 10.64 15.72; Cl86 5.08 10.93 18.54"}, "notes_on_the_results": {"doubts": ["The layer is crowded, with a Cl of the reacting atom 3.10 Å from another atom's, and the energies include that strain or its relief.", "The path's start lies 0.70 eV above the adsorbed complex. No path up to it was converged, so a higher saddle may lie there."]}, "run_times": ["r²SCAN+rVV10 relaxation, with the learned potential PET-MAD choosing the steps, 14 runs (80 to 86 atoms): 29 to 335 s each on 16 vCPUs (AMD EPYC, Intel Xeon, Intel Xeon Platinum 8488C).", "r²SCAN+rVV10 single point, with a search for lower electronic states, 23 runs (80 to 86 atoms): 59 to 919 s each on 16 vCPUs (AMD EPYC, Intel Xeon).", "search for the lowest product with the learned potential PET-MAD and D3(BJ), 3 runs (82 to 86 atoms): 140 to 363 s each on 16 vCPUs (AMD EPYC).", "r²SCAN+rVV10 relaxation of a molecule in the DFT code, with the learned potential PET-MAD choosing the steps, 3 runs (2 to 5 atoms): 10 to 43 s each on 8 vCPUs (AMD EPYC, Intel Xeon).", "r²SCAN+rVV10 single point of a molecule in the DFT code, with a search for lower electronic states, 5 runs (2 to 5 atoms): 13 to 28 s each on 8 vCPUs (AMD EPYC).", "relaxations with the learned potential PET-MAD and D3(BJ) (84 atoms): 291 s on 8 vCPUs (AMD EPYC).", "search for the step's paths with the learned potential PET-MAD and D3(BJ), 2 runs (86 atoms): 2,904 to 5,291 s each on 16 vCPUs (AMD EPYC).", "starts for a second search with the learned potential PET-MAD and D3(BJ), 2 runs (86 atoms): 257 to 401 s each on 8 vCPUs (AMD EPYC, Intel Xeon).", "searches for saddles and their ends with a learned potential, and not DFT, 2 runs (86 atoms): 62 to 188 s each on one shared H100.", "first guesses at the step's saddles with the learned potential PET-MAD and D3(BJ) (86 atoms): 304 s on 16 vCPUs (AMD EPYC).", "relaxations with a learned potential, and not DFT (81 atoms): 20 s on one shared H100.", "checks of the proposed structures with the learned potential PET-MAD and D3(BJ) (86 atoms): 35 s on 8 vCPUs (AMD EPYC).", "rev-vdW-DF2 single point of a molecule in the DFT code, with a search for lower electronic states, 2 runs (2 to 5 atoms): 9 to 12 s each on 8 vCPUs (AMD EPYC).", "RPBE single point of a molecule in the DFT code, with a search for lower electronic states, 2 runs (2 to 5 atoms): 5 to 7 s each on 8 vCPUs (AMD EPYC).", "HSE06-D3(BJ) single point of a molecule in the DFT code, with a search for lower electronic states, 2 runs (2 to 5 atoms): 9 to 13 s each on 8 vCPUs (AMD EPYC).", "ωB97M-V single point of a molecule in the DFT code, with a search for lower electronic states, 2 runs (2 to 5 atoms): 19 to 57 s each on 8 vCPUs (AMD EPYC).", "rev-vdW-DF2 single point, with a search for lower electronic states, 3 runs (81 to 84 atoms): 39 to 73 s each on 16 vCPUs (AMD EPYC, Intel Xeon).", "RPBE single point, with a search for lower electronic states, 3 runs (81 to 84 atoms): 48 to 56 s each on 16 vCPUs (AMD EPYC, Intel Xeon).", "HSE06-D3(BJ) single point, with a search for lower electronic states, 3 runs (81 to 84 atoms): 14 to 19 s each on one H200.", "ωB97M-V single point, with a search for lower electronic states (84 atoms): 31 s on one H200.", "ωB97M-V single point, with a search for lower electronic states (81 atoms): 33 s on one H100.", "r²SCAN+rVV10 force constants by finite differences in the DFT code, 6 runs (81 to 86 atoms): 554 to 3,022 s each on 16 vCPUs (AMD EPYC 9755, Intel Xeon 6975P-C).", "r²SCAN+rVV10 force constants by finite differences in the DFT code, 2 runs (2 to 5 atoms): 23 to 55 s each on 8 vCPUs (AMD EPYC).", "r²SCAN+rVV10 search for saddles and their ends in the DFT code, with the learned potential PET-MAD choosing the steps, 2 runs (86 atoms): 2,413 to 14,888 s each on 16 vCPUs (AMD EPYC, Intel Xeon).", "rev-vdW-DF2 single points on 3 structures in the DFT code, with a search for lower electronic states (86 atoms): 386 s on 16 vCPUs (Intel Xeon).", "RPBE single points on 3 structures in the DFT code, with a search for lower electronic states (86 atoms): 216 s on 16 vCPUs (AMD EPYC).", "HSE06-D3(BJ) single points on 3 structures in the DFT code, with a search for lower electronic states (86 atoms): 1,350 s on 16 vCPUs (AMD EPYC).", "r²SCAN+rVV10 single points on 3 structures in the DFT code, with a search for lower electronic states (86 atoms): 869 s on 32 vCPUs (AMD EPYC 9755).", "search for open lines to the bond with the learned potential PET-MAD and D3(BJ) (86 atoms): 434 s on 16 vCPUs (AMD EPYC)."]}